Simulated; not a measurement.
{"formula": "MnSn2I6", "space_group": "P-31m", "property": "magnetocrystalline anisotropy and orbital moments", "method": {"name": "r²SCAN with spin–orbit coupling, in the projected form, by second variation", "program": "dft", "known_error": "On insulators with first-row d³ or high-spin d⁵ ions in our tests, it missed the measured anisotropy by up to 0.35 meV per magnetic atom. On eight of those in the DFT code, second variation missed by up to 0.13 meV, which was half of that crystal's measured value, and gave the wrong sign for one with a tiny anisotropy. r²SCAN has no unique form for spins that can tilt. On 60 random magnets with small cells, in the DFT code but with older PAW data and coarser k-meshes, the spin–orbit part in its multicollinear form, which we trust less, differed from the projected form's by a median of 21%, and had the other sign for 6. In the projected form, second variation came within 10% of self-consistent runs for 56 of the 58 of those that had both."}, "notes": ["These values belong to the calculated collinear order, which may well not be the real one, and another order would have others.", "Spin–orbit coupling is added to the collinear state by second variation. In r²SCAN the spin moments within atomic spheres are Mn ±4.58 μB. This calculation leaves out the U, so its moments and gap differ from the ground state's. Without spin–orbit coupling, and on a rough k-mesh, the gap is about 2.5 eV.", "The anisotropy is for 0 K, and includes the dipolar energy. We haven't tested the orbital moments against measurements.", "The remaining notes are on the crystal's structure and ground state.", "In our tests on five chlorides and bromides, the gap in r²SCAN with a U was up to 1.5 eV too narrow.", "With spin–orbit coupling a gap in r²SCAN+U+rVV10 is usually too narrow, so it needn't be nearer the real one than the gap without.", "r²SCAN+U+rVV10 can choose the wrong magnetic order, or give one to a crystal that really has none."], "caution": "The crystal's structure or ground state is in some doubt; see the notes after the results.", "values": {"anisotropy_constant_MJ_per_m3": -0.025, "anisotropy_energy_meV_per_magnetic_atom": -0.054, "easy_plane_at_right_angles_to": "[0 −0.11 1]", "direction_is_clear_of_the_known_error": false, "orbital_moments_μB": {"spins along [0 −0.11 1]": {"Mn": 0.028}, "spins along [0 1 0.13]": {"Mn": 0.03}}}, "structure": {"cell": {"a": 7.619, "c": 6.951}, "sites": [["Mn", "1a", 0, 0, 0], ["Sn", "2c", "1/3", "2/3", 0], ["I", "6k", 0.3101, 0, 0.2536]], "relaxed_in": "r²SCAN+U+rVV10 (U = 1.7 eV on Mn)", "starting_structure": "a calculated one from the Alexandria database"}, "ground_state": {"method": "r²SCAN+U+rVV10", "program": "dft", "energy_above_hull_meV_per_atom": 10, "magnetic_order": "antiferromagnetic"}, "notes_on_the_results": {"notes": ["In the calculated order, spins are opposed in all of the Mn–Mn pairs at 6.95 Å and in 2/3 at 7.62 Å. The real crystal's pattern can be another.", "The spins come out lying in the plane at right angles to [0 −0.11 1]. Along [0 −0.11 1] they cost 0.054 meV per magnetic atom more, so K = −0.0248 MJ/m³, to within about 0.0003 from the k-points and their smearing. In our tests on insulators semilocal functionals have missed by as much as this K, so which direction is easiest is in some doubt. The order has less symmetry than the crystal, and this is for the domain whose spins are reversed by the shortest step along [110] and kept by that along b.", "In meV per magnetic atom, the energy along [0 1 0.13] less that along [0 −0.11 1] is made of −0.044 from spin–orbit coupling in second variation and −0.010 from the dipolar fields between the atoms (without a sample's shape). Half the change in each element's spin–orbit energy is Mn −0.013, Sn +0.005, I −0.032. That splits what two elements cause together equally between them, and would add up to the first part if second order were exact.", "Orbital moments are means over a site's atoms, projected on orthogonalised (Löwdin) atomic orbitals, in second variation, and positive where parallel to the atom's spin.", "The dipolar part is summed over the spin density of the run without spin–orbit coupling. It leaves out each atom's field on itself, taking an atom to be all the points that lie nearest to it.", "In its projected form, r²SCAN sees the spin density only along the direction that is being tested, so a tilt of the spins away from that direction has no exchange field.", "The finest k-mesh has 144 points, with a smearing of 0.05 eV. The directions are compared by their free energies at that smearing. The PAW data and the cutoff, of 528 eV, are the defaults of the DFT code.", "The remaining notes are on the crystal's structure and ground state.", "The ground state's band edges weren't searched for again with spin–orbit coupling, so its gap with that may be too wide."]}, "run_times": {"this_property": ["r²SCAN single point (18 atoms, 18 k-points, spin-polarised): 15 s on 8 vCPUs (Intel Xeon).", "NumPy and SciPy, dipolar sum over the spin density: 11 s on 8 vCPUs (Intel Xeon).", "r²SCAN single point with force-theorem magnetic anisotropy, continued from the converged state, 2 runs (18 atoms, 18 k-points, spin-polarised): 53 s and 2.7 min (144-point k-mesh for the non-self-consistent bands) on 8 vCPUs (Intel Xeon).", "Together these used 32 vCPU-minutes."]}}